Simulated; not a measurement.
{"formula": "YRuF6", "space_group": "C2/m", "property": "Mössbauer parameters", "of": {"nucleus": "99Ru"}, "method": {"name": "r²SCAN", "program": "dft", "known_error": "In our tests its isomer shifts missed 11 measured ones by 0.06 mm/s on average, of a range of 1.9."}, "notes": ["The parameters are for atoms at rest. Velocities are for the γ ray of 89.4 keV. The coupling is eQVzz, for the excited level's tabulated quadrupole moment Q of +231 mb (Stone, IAEA, INDC(NDS)-0833, 2021).", "The hyperfine field rests on the calculated magnetic order, leaves out its orbital and dipolar parts, which can be as large, and isn't given as a value. In our tests on two oxides, with parallel spins, it was 0.9 and 2.9 times the measured one.", "The isomer shift is against Ru metal, from the density at the nucleus by a straight line that is fitted to the measured shifts of 11 sites. Four of those are complex ions, which we calculated in salts of our own choice. We haven't compared this nucleus's calculated couplings with measured ones.", "The gradients are those of the magnetic state, whose order, uneven filling of the orbitals or slight distortion can give a site a gradient or an asymmetry that the structure's symmetry forbids.", "The gradient at Ru depends on how its open d shell is filled, which spin–orbit coupling, left out here, can change. In our tests on four salts of Fe with nearly degenerate d orbitals, the splittings were mostly 1.6 to 3 times too large.", "The remaining notes are on the crystal's structure and ground state.", "r²SCAN can choose the wrong magnetic order, or give one to a crystal that really has none."], "caution": "The crystal's structure or ground state is in some doubt; see the notes after the results.", "values": {"sites": {"Ru": {"isomer_shift_mm_per_s": -0.78, "quadrupole_coupling_mm_per_s": -1.93, "Vzz_1e21_V_per_m2": -25.0, "asymmetry": 0.01, "Vzz_axis": "towards a neighbouring F", "contact_hyperfine_field_T": null}}}, "structure": {"cell": {"a": 9.781, "b": 5.869, "c": 5.658, "beta": 124.69}, "sites": [["Y", "2a", 0, 0, 0], ["Ru", "2d", 0, 0.5, 0.5], ["F", "4i", 0.2587, 0, 0.1564], ["F", "8j", 0.0505, 0.2619, 0.314]], "relaxed_in": "r²SCAN", "starting_structure": "a calculated one from the Alexandria database"}, "ground_state": {"method": "r²SCAN", "program": "dft", "energy_above_hull_meV_per_atom": 84, "magnetic_order": "antiferromagnetic", "kind_of_order_is_decided_in_this_method": false}, "notes_on_the_results": {"notes": ["At Ru the calculation gives a contact hyperfine field of size 24.4 T.", "By Löwdin's projections, Ru's d orbitals hold 6.17 electrons, and dxy + dx²−y² − (dxz + dyz)/2 − dz² is −0.79, with z along the axis of Vzz. These counts move charge from anions to cations, so they compare only between sites with like neighbours, and to about 0.03 electron. A positive imbalance makes Vzz more positive, but uneven p orbitals, which aren't counted, often outweigh it.", "The remaining notes are on the crystal's structure and ground state.", "The crystal's relaxation began in space group Fm-3m with 8 atoms in the primitive cell, and didn't keep that symmetry.", "The magnetic order is undecided, since the lowest states are too close to rank with confidence.", "The gap depends on the order: in r²SCAN and on the same k-points, another state, with a net moment of 1.0 μB per formula unit, has a gap that is 0.08 eV narrower.", "Without a U, the gap in r²SCAN of a compound with moments on an open d shell can be several times too narrow.", "The ground state leaves out spin–orbit coupling, which is strong on Ru, and can change or remove the moments, and with them the order and any gap."]}, "run_times": {"this_property": ["r²SCAN single point with electric field gradients (32 atoms, 80 k-points, spin-polarised): 86 s on 16 vCPUs (AMD EPYC).", "r²SCAN single point (32 atoms, 80 k-points, spin-polarised): 96 s on 16 vCPUs (AMD EPYC).", "Together these used 49 vCPU-minutes."]}}